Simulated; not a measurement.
{"material": "amorphous Sc₁O₁.₂₉N₀.₁₄ on GaN", "family": "amorphous insulators on GaN and silicon carbide", "design": {"channel": "GaN", "host": "Sc", "guest": null, "share": 0.1, "nitrogen": 0.1}, "what": "one periodic stack of amorphous Sc₁O₁.₂₉N₀.₁₄ and GaN(0001), with two interfaces", "formula": "Ga120Sc47H18N127O69", "method": "Quenched from the melt with the learned potential PET-MAD, and partly relaxed in r²SCAN with the channel's inner planes held. The barriers use this stack's line-up, HSE06 edges for the channel, and dielectric-dependent PBE0 edges for the vibrating glass. The channel is two mirrored halves, whose backs are capped with hydrogen and face each other across a gap.", "check_against_measurements": {"summary": "Barriers for holes were compared with 18 photoemission values from three groups, mostly of simple oxides on GaN. A change of insulator within one group's values was 0.63 eV off, against 1.03 eV for predicting no change, but among the metal oxides alone it was hardly better than predicting no change. Barriers for electrons failed the same check (1.6 eV off, no better than no change), and oxynitrides, the interface's own dipole and the other properties are unchecked.", "properties": {"barrier for holes": {"bar": "missed, with an error in a change of 0.63 eV, where 0.5 was allowed and predicting no change gives 1.03", "least_change_taken_as_resolved": "0.65 eV"}}, "failed": {"barrier for electrons": "an error in a change of 1.63 eV, against a bar of 0.50 and 1.60 for predicting no change"}}, "known_limit": "Against 12 measured cases on GaN and SiC, ten of this method's conduction edges were within about 0.8 eV, as often high as low. MgO's was about 3 eV too low, and that of an oxide of Al and Ti 1.5 eV too high. So a change in the barrier for electrons between insulators was no better than predicting none.", "caveats": ["By our own rule, a cell is partly crystallised if its cations' strongest Bragg peak is over half a perfect crystal's. Glassy ones have 0.15 to 0.4 of it, and some lie between.", "The hybrid's gaps of these glasses can miss those of real films by about 2 eV either way. Silica's is 9.9 eV against a measured 8.9 (Afanas'ev and Stesmans, 2000), and MgO's barriers on GaN are 2.3 eV for holes and 0.1 for electrons, against a measured 1.2 and 2.8 (Supardan and colleagues, 2019)."], "quench_ps": 13.8, "partly_crystallised": false, "strongest_bragg_peak_of_the_cations": 0.475, "barriers_ev": {"electrons": 2.13, "holes": -0.229}, "r2scan_gap_at_one_k_point_ev": 1.495, "largest_force_left_ev_angstrom": 0.156, "structure_from_learned_potential": {"lattice_angstrom": [[9.567, 5.524, 0.0], [-9.567, 5.524, 0.0], [0.0, 0.0, 46.844]], "sites_fractional": [["Ga", 0.9991, 0.5004, 0.5995], ["Ga", 0.164, 0.8335, 0.6007], ["Ga", 0.0024, 0.9985, 0.5992], ["Ga", 0.1657, 0.3313, 0.5911], ["Ga", 0.3262, 0.6616, 0.601], ["Ga", 0.3363, 0.1681, 0.6008], ["Ga", 0.4999, 0.4993, 0.5991], ["Ga", 0.6654, 0.8322, 0.5988], ["Ga", 0.4969, 0.999, 0.5911], ["Ga", 0.6651, 0.3343, 0.5986], ["Ga", 0.8327, 0.666, 0.5978], ["Ga", 0.828, 0.1602, 0.5996], ["N", 0.1653, 0.6668, 0.5861], ["N", 0.3298, 0.9984, 0.5851], ["N", 0.1685, 0.1656, 0.5851], ["N", 0.3327, 0.5, 0.5849], ["N", 0.4953, 0.829, 0.5861], ["N", 0.4985, 0.3328, 0.5852], ["N", 0.6649, 0.6668, 0.5848], ["N", 0.8333, 0.9987, 0.5855], ["N", 0.665, 0.1665, 0.5845], ["N", 0.8338, 0.4988, 0.5847], ["N", 0.0004, 0.8323, 0.5845], ["N", 0.9961, 0.3302, 0.586], ["Ga", 0.1666, 0.6672, 0.5442], ["Ga", 0.3305, 0.9995, 0.5429], ["Ga", 0.1669, 0.1644, 0.5428], ["Ga", 0.3354, 0.5019, 0.5428], ["Ga", 0.4995, 0.8308, 0.543], ["Ga", 0.4997, 0.3332, 0.5437], ["Ga", 0.667, 0.6666, 0.5434], ["Ga", 0.8337, 0.9997, 0.5438], ["Ga", 0.668, 0.1685, 0.5425], ["Ga", 0.8337, 0.5004, 0.5434], ["Ga", 0.0001, 0.8328, 0.5435], ["Ga", 0.9978, 0.3333, 0.5429], ["N", 0.0, 0.5, 0.5299], ["N", 0.1667, 0.8333, 0.5299], ["N", 0.0, 0.0, 0.5299], ["N", 0.1667, 0.3333, 0.5299], ["N", 0.3333, 0.6667, 0.5299], ["N", 0.3333, 0.1667, 0.5299], ["N", 0.5, 0.5, 0.5299], ["N", 0.6667, 0.8333, 0.5299], ["N", 0.5, 0.0, 0.5299], ["N", 0.6667, 0.3333, 0.5299], ["N", 0.8333, 0.6667, 0.5299], ["N", 0.8333, 0.1667, 0.5299], ["Ga", 0.0, 0.5, 0.4881], ["Ga", 0.1667, 0.8333, 0.4881], ["Ga", 0.0, 0.0, 0.4881], ["Ga", 0.1667, 0.3333, 0.4881], ["Ga", 0.3333, 0.6667, 0.4881], ["Ga", 0.3333, 0.1667, 0.4881], ["Ga", 0.5, 0.5, 0.4881], ["Ga", 0.6667, 0.8333, 0.4881], ["Ga", 0.5, 0.0, 0.4881], ["Ga", 0.6667, 0.3333, 0.4881], ["Ga", 0.8333, 0.6667, 0.4881], ["Ga", 0.8333, 0.1667, 0.4881], ["N", 0.1667, 0.6667, 0.4744], ["N", 0.3333, 1.0, 0.4744], ["N", 0.1667, 0.1667, 0.4744], ["N", 0.3333, 0.5, 0.4744], ["N", 0.5, 0.8333, 0.4744], ["N", 0.5, 0.3333, 0.4744], ["N", 0.6667, 0.6667, 0.4744], ["N", 0.8333, 1.0, 0.4744], ["N", 0.6667, 0.1667, 0.4744], ["N", 0.8333, 0.5, 0.4744], ["N", 0.0, 0.8333, 0.4744], ["N", 1.0, 0.3333, 0.4744], ["Ga", 0.1667, 0.6667, 0.4326], ["Ga", 0.3333, 1.0, 0.4326], ["Ga", 0.1667, 0.1667, 0.4326], ["Ga", 0.3333, 0.5, 0.4326], ["Ga", 0.5, 0.8333, 0.4326], ["Ga", 0.5, 0.3333, 0.4326], ["Ga", 0.6667, 0.6667, 0.4326], ["Ga", 0.8333, 1.0, 0.4326], ["Ga", 0.6667, 0.1667, 0.4326], ["Ga", 0.8333, 0.5, 0.4326], ["Ga", 0.0, 0.8333, 0.4326], ["Ga", 1.0, 0.3333, 0.4326], ["N", 0.0, 0.5, 0.419], ["N", 0.1667, 0.8333, 0.419], ["N", 0.0, 0.0, 0.419], ["N", 0.1667, 0.3333, 0.419], ["N", 0.3333, 0.6667, 0.419], ["N", 0.3333, 0.1667, 0.419], ["N", 0.5, 0.5, 0.419], ["N", 0.6667, 0.8333, 0.419], ["N", 0.5, 0.0, 0.419], ["N", 0.6667, 0.3333, 0.419], ["N", 0.8333, 0.6667, 0.419], ["N", 0.8333, 0.1667, 0.419], ["Ga", 0.0, 0.5, 0.3772], ["Ga", 0.1667, 0.8333, 0.3772], ["Ga", 0.0, 0.0, 0.3772], ["Ga", 0.1667, 0.3333, 0.3772], ["Ga", 0.3333, 0.6667, 0.3772], ["Ga", 0.3333, 0.1667, 0.3772], ["Ga", 0.5, 0.5, 0.3772], ["Ga", 0.6667, 0.8333, 0.3772], ["Ga", 0.5, 0.0, 0.3772], ["Ga", 0.6667, 0.3333, 0.3772], ["Ga", 0.8333, 0.6667, 0.3772], ["Ga", 0.8333, 0.1667, 0.3772], ["N", 0.1667, 0.6667, 0.3635], ["N", 0.3333, 1.0, 0.3635], ["N", 0.1667, 0.1667, 0.3635], ["N", 0.3333, 0.5, 0.3635], ["N", 0.5, 0.8333, 0.3635], ["N", 0.5, 0.3333, 0.3635], ["N", 0.6667, 0.6667, 0.3635], ["N", 0.8333, 1.0, 0.3635], ["N", 0.6667, 0.1667, 0.3635], ["N", 0.8333, 0.5, 0.3635], ["N", 0.0, 0.8333, 0.3635], ["N", 1.0, 0.3333, 0.3635], ["H", 0.3333, 1.0, 0.3417], ["H", 0.1667, 0.1667, 0.3417], ["H", 0.3333, 0.5, 0.3417], ["H", 0.5, 0.8333, 0.3417], ["H", 0.6667, 0.6667, 0.3417], ["H", 0.6667, 0.1667, 0.3417], ["H", 0.8333, 0.5, 0.3417], ["H", 0.0, 0.8333, 0.3417], ["H", 1.0, 0.3333, 0.3417], ["Ga", 0.0029, 0.4986, 0.001], ["Ga", 0.1686, 0.832, 0.0013], ["Ga", 0.0012, 0.9986, 0.0003], ["Ga", 0.169, 0.3323, 0.9999], ["Ga", 0.3372, 0.6664, 0.9992], ["Ga", 0.3349, 0.1656, 0.0015], ["Ga", 0.5042, 0.5031, 0.0002], ["Ga", 0.6681, 0.8306, 0.997], ["Ga", 0.5034, 0.9984, 0.9994], ["Ga", 0.6707, 0.3319, 0.001], ["Ga", 0.834, 0.6668, 0.9993], ["Ga", 0.8341, 0.1643, 0.9995], ["N", 0.1702, 0.6653, 0.0136], ["N", 0.337, 0.9993, 0.0138], ["N", 0.1682, 0.1663, 0.0138], ["N", 0.3349, 0.4991, 0.0132], ["N", 0.502, 0.832, 0.0129], ["N", 0.503, 0.3342, 0.0133], ["N", 0.6682, 0.6672, 0.0139], ["N", 0.8336, 0.9981, 0.013], ["N", 0.6682, 0.1643, 0.0136], ["N", 0.8362, 0.4994, 0.0139], ["N", 0.0023, 0.8329, 0.014], ["N", 0.0014, 0.3305, 0.0134], ["Ga", 0.1675, 0.6665, 0.0555], ["Ga", 0.3342, 0.9997, 0.0556], ["Ga", 0.1664, 0.1665, 0.0556], ["Ga", 0.3337, 0.5001, 0.0552], ["Ga", 0.5009, 0.8331, 0.0548], ["Ga", 0.5008, 0.3341, 0.0555], ["Ga", 0.6672, 0.6675, 0.0552], ["Ga", 0.8327, 0.9991, 0.0549], ["Ga", 0.6669, 0.1661, 0.0554], ["Ga", 0.8338, 0.5005, 0.0555], ["Ga", 1.0, 0.8332, 0.0555], ["Ga", 0.0, 0.3326, 0.0554], ["N", 0.0, 0.5, 0.0691], ["N", 0.1667, 0.8333, 0.0691], ["N", 0.0, 0.0, 0.0691], ["N", 0.1667, 0.3333, 0.0691], ["N", 0.3333, 0.6667, 0.0691], ["N", 0.3333, 0.1667, 0.0691], ["N", 0.5, 0.5, 0.0691], ["N", 0.6667, 0.8333, 0.0691], ["N", 0.5, 0.0, 0.0691], ["N", 0.6667, 0.3333, 0.0691], ["N", 0.8333, 0.6667, 0.0691], ["N", 0.8333, 0.1667, 0.0691], ["Ga", 0.0, 0.5, 0.1109], ["Ga", 0.1667, 0.8333, 0.1109], ["Ga", 0.0, 0.0, 0.1109], ["Ga", 0.1667, 0.3333, 0.1109], ["Ga", 0.3333, 0.6667, 0.1109], ["Ga", 0.3333, 0.1667, 0.1109], ["Ga", 0.5, 0.5, 0.1109], ["Ga", 0.6667, 0.8333, 0.1109], ["Ga", 0.5, 0.0, 0.1109], ["Ga", 0.6667, 0.3333, 0.1109], ["Ga", 0.8333, 0.6667, 0.1109], ["Ga", 0.8333, 0.1667, 0.1109], ["N", 0.1667, 0.6667, 0.1246], ["N", 0.3333, 1.0, 0.1246], ["N", 0.1667, 0.1667, 0.1246], ["N", 0.3333, 0.5, 0.1246], ["N", 0.5, 0.8333, 0.1246], ["N", 0.5, 0.3333, 0.1246], ["N", 0.6667, 0.6667, 0.1246], ["N", 0.8333, 1.0, 0.1246], ["N", 0.6667, 0.1667, 0.1246], ["N", 0.8333, 0.5, 0.1246], ["N", 0.0, 0.8333, 0.1246], ["N", 1.0, 0.3333, 0.1246], ["Ga", 0.1667, 0.6667, 0.1663], ["Ga", 0.3333, 1.0, 0.1663], ["Ga", 0.1667, 0.1667, 0.1663], ["Ga", 0.3333, 0.5, 0.1663], ["Ga", 0.5, 0.8333, 0.1663], ["Ga", 0.5, 0.3333, 0.1663], ["Ga", 0.6667, 0.6667, 0.1663], ["Ga", 0.8333, 1.0, 0.1663], ["Ga", 0.6667, 0.1667, 0.1663], ["Ga", 0.8333, 0.5, 0.1663], ["Ga", 0.0, 0.8333, 0.1663], ["Ga", 1.0, 0.3333, 0.1663], ["N", 0.0, 0.5, 0.18], ["N", 0.1667, 0.8333, 0.18], ["N", 0.0, 0.0, 0.18], ["N", 0.1667, 0.3333, 0.18], ["N", 0.3333, 0.6667, 0.18], ["N", 0.3333, 0.1667, 0.18], ["N", 0.5, 0.5, 0.18], ["N", 0.6667, 0.8333, 0.18], ["N", 0.5, 0.0, 0.18], ["N", 0.6667, 0.3333, 0.18], ["N", 0.8333, 0.6667, 0.18], ["N", 0.8333, 0.1667, 0.18], ["Ga", 0.0, 0.5, 0.2218], ["Ga", 0.1667, 0.8333, 0.2218], ["Ga", 0.0, 0.0, 0.2218], ["Ga", 0.1667, 0.3333, 0.2218], ["Ga", 0.3333, 0.6667, 0.2218], ["Ga", 0.3333, 0.1667, 0.2218], ["Ga", 0.5, 0.5, 0.2218], ["Ga", 0.6667, 0.8333, 0.2218], ["Ga", 0.5, 0.0, 0.2218], ["Ga", 0.6667, 0.3333, 0.2218], ["Ga", 0.8333, 0.6667, 0.2218], ["Ga", 0.8333, 0.1667, 0.2218], ["N", 0.1667, 0.6667, 0.2354], ["N", 0.3333, 1.0, 0.2354], ["N", 0.1667, 0.1667, 0.2354], ["N", 0.3333, 0.5, 0.2354], ["N", 0.5, 0.8333, 0.2354], ["N", 0.5, 0.3333, 0.2354], ["N", 0.6667, 0.6667, 0.2354], ["N", 0.8333, 1.0, 0.2354], ["N", 0.6667, 0.1667, 0.2354], ["N", 0.8333, 0.5, 0.2354], ["N", 0.0, 0.8333, 0.2354], ["N", 1.0, 0.3333, 0.2354], ["H", 0.3333, 1.0, 0.2572], ["H", 0.1667, 0.1667, 0.2572], ["H", 0.3333, 0.5, 0.2572], ["H", 0.5, 0.8333, 0.2572], ["H", 0.6667, 0.6667, 0.2572], ["H", 0.6667, 0.1667, 0.2572], ["H", 0.8333, 0.5, 0.2572], ["H", 0.0, 0.8333, 0.2572], ["H", 1.0, 0.3333, 0.2572], ["O", 0.5104, 0.8224, 0.6874], ["N", 0.6654, 0.8285, 0.957], ["O", 0.6637, 0.6598, 0.6831], ["O", 0.8875, 0.6195, 0.7409], ["Sc", 0.4279, 0.5882, 0.865], ["O", 0.1688, 0.1483, 0.691], ["Sc", 0.2076, 0.0337, 0.8255], ["Sc", 0.4862, 0.6542, 0.6639], ["O", 0.2992, 0.7844, 0.7503], ["O", 0.338, 0.1661, 0.9616], ["O", 0.7646, 0.961, 0.8026], ["O", 0.3377, 0.1519, 0.6387], ["O", 0.0, 0.2893, 0.8467], ["O", 0.1114, 0.1261, 0.8476], ["Sc", 0.7405, 0.7885, 0.8281], ["O", 0.7515, 0.6007, 0.8473], ["Sc", 0.1605, 0.5145, 0.6701], ["Sc", 0.6464, 0.4832, 0.6622], ["O", 0.9667, 0.3528, 0.6917], ["O", 0.5091, 0.5114, 0.6379], ["O", 0.0123, 0.667, 0.916], ["O", 0.1961, 0.94, 0.7873], ["O", 0.5125, 0.3475, 0.6941], ["Sc", 0.0556, 0.4448, 0.872], ["Sc", 0.1726, 0.6653, 0.9359], ["O", 0.2397, 0.5274, 0.8521], ["O", 0.8325, 0.94, 0.8564], ["Sc", 0.9521, 0.6769, 0.8308], ["Sc", 0.7623, 0.4666, 0.8769], ["Sc", 0.4188, 0.281, 0.7724], ["O", 0.8848, 0.79, 0.8029], ["O", 0.5584, 0.746, 0.7565], ["O", 0.794, 0.1538, 0.6379], ["Sc", 0.2141, 0.0193, 0.6657], ["O", 0.3155, 0.6286, 0.6394], ["O", 0.8566, 0.8444, 0.9129], ["Sc", 0.7525, 0.9341, 0.7617], ["O", 0.1776, 0.8339, 0.9612], ["O", 0.0006, 0.4958, 0.6394], ["Sc", 0.9223, 0.1049, 0.8286], ["Sc", 0.3387, 0.4963, 0.9342], ["O", 0.8358, 0.17, 0.9591], ["N", 0.1756, 0.9992, 0.9106], ["O", 0.0694, 0.2136, 0.7977], ["O", 0.5061, 0.0023, 0.959], ["O", 0.594, 0.3253, 0.8579], ["O", 0.675, 0.3288, 0.9608], ["O", 0.344, 0.2556, 0.8114], ["Sc", 0.0024, 0.3255, 0.9358], ["O", 0.6519, 0.0102, 0.7373], ["O", 0.327, 0.8352, 0.9131], ["N", 0.9912, 0.6106, 0.791], ["O", 0.16, 0.836, 0.6399], ["Sc", 0.997, 0.8034, 0.7699], ["O", 0.3379, 0.6618, 0.9586], ["Sc", 0.0049, 0.8298, 0.938], ["O", 0.4997, 0.1775, 0.9146], ["Sc", 0.2073, 0.3357, 0.8302], ["Sc", 0.7926, 0.4756, 0.7716], ["N", 0.5327, 0.6327, 0.8258], ["O", 0.3013, 0.3266, 0.7451], ["Sc", 0.9637, 0.5061, 0.718], ["Sc", 0.3258, 0.3317, 0.7022], ["O", 0.7883, 0.3381, 0.7403], ["O", 0.0096, 0.004, 0.9604], ["O", 0.266, 0.4956, 0.7887], ["Sc", 0.5284, 0.1858, 0.7091], ["O", 0.9521, 0.1389, 0.7412], ["Sc", 0.6829, 0.6749, 0.9344], ["O", 0.6802, 0.3507, 0.6373], ["O", 0.1171, 0.6401, 0.6905], ["O", 0.5029, 0.5035, 0.9596], ["N", 0.5963, 0.4624, 0.7833], ["O", 0.1726, 0.3336, 0.9595], ["O", 0.4896, 0.6543, 0.9086], ["O", 0.3436, 0.0546, 0.8569], ["O", 0.1073, 0.9421, 0.7364], ["O", 0.8448, 0.8432, 0.7409], ["Sc", 0.2207, 0.8867, 0.8809], ["O", 0.3491, 0.3263, 0.9157], ["Sc", 0.4786, 0.8259, 0.7292], ["Sc", 0.1691, 0.6134, 0.7764], ["O", 0.9662, 0.8225, 0.6865], ["Sc", 0.8314, 0.9964, 0.935], ["Sc", 0.5559, 0.4463, 0.8294], ["O", 0.8332, 0.9883, 0.6869], ["Sc", 0.821, 0.1933, 0.722], ["N", 0.8357, 0.6674, 0.9596], ["Sc", 0.1266, 0.3176, 0.7623], ["Sc", 0.6771, 0.9919, 0.6689], ["Sc", 0.4796, 0.5878, 0.7842], ["Sc", 0.3385, 0.0032, 0.9383], ["O", 0.3915, 0.3951, 0.8592], ["O", 0.8276, 0.5162, 0.6852], ["O", 0.6789, 0.492, 0.9143], ["Sc", 0.8472, 0.5078, 0.9401], ["O", 0.0084, 0.1628, 0.9142], ["O", 0.0813, 0.466, 0.7473], ["Sc", 0.286, 0.9628, 0.7454], ["O", 0.6708, 0.0049, 0.9143], ["Sc", 0.0009, 0.0156, 0.7151], ["Sc", 0.5108, 0.8354, 0.933], ["Sc", 0.674, 0.17, 0.9314], ["Sc", 0.8215, 0.3238, 0.6603], ["Sc", 0.4112, 0.2306, 0.8791], ["O", 0.0103, 0.4956, 0.9609], ["O", 0.3507, 0.0217, 0.6995], ["Sc", 0.8053, 0.6925, 0.7128], ["O", 0.0128, 0.9911, 0.6376], ["N", 0.0704, 0.8574, 0.8533], ["Sc", 0.511, 0.3382, 0.9403], ["O", 0.9475, 0.5282, 0.8581], ["O", 0.6599, 0.8373, 0.6386], ["O", 0.1628, 0.4919, 0.9131], ["O", 0.8463, 0.3456, 0.9115], ["O", 0.8327, 0.6689, 0.6371], ["Sc", 0.8436, 0.8504, 0.6572], ["Sc", 0.9995, 0.9691, 0.8781], ["Sc", 0.1703, 0.162, 0.9348], ["O", 0.4582, 0.1532, 0.7497], ["O", 0.3204, 0.4982, 0.6876], ["O", 0.6823, 0.1654, 0.688], ["Sc", 0.0004, 0.6776, 0.6618]]}, "structure_after_r2scan": {"lattice_angstrom": [[9.567, 5.524, 0.0], [-9.567, 5.524, 0.0], [0.0, 0.0, 46.844]], "sites_fractional": [["Ga", 0.9979, 0.5012, 0.6], ["Ga", 0.1625, 0.8339, 0.6018], ["Ga", 0.9994, 0.9982, 0.5995], ["Ga", 0.1654, 0.3313, 0.5921], ["Ga", 0.3244, 0.6614, 0.6014], ["Ga", 0.3351, 0.167, 0.6018], ["Ga", 0.4986, 0.4993, 0.5997], ["Ga", 0.664, 0.8323, 0.5995], ["Ga", 0.4964, 0.9996, 0.5918], ["Ga", 0.6636, 0.3348, 0.5989], ["Ga", 0.8312, 0.6667, 0.5986], ["Ga", 0.8266, 0.1602, 0.6002], ["N", 0.1639, 0.6675, 0.5863], ["N", 0.3285, 0.9979, 0.5855], ["N", 0.1679, 0.1654, 0.5855], ["N", 0.3317, 0.5001, 0.585], ["N", 0.4941, 0.8292, 0.5861], ["N", 0.4965, 0.3323, 0.5854], ["N", 0.6636, 0.667, 0.585], ["N", 0.8306, 0.9987, 0.5853], ["N", 0.6642, 0.1673, 0.5846], ["N", 0.8328, 0.4996, 0.585], ["N", 0.9997, 0.8324, 0.5848], ["N", 0.9958, 0.3308, 0.5863], ["Ga", 0.1663, 0.6674, 0.5446], ["Ga", 0.3301, 0.9994, 0.5434], ["Ga", 0.1669, 0.1646, 0.5433], ["Ga", 0.3353, 0.5018, 0.5432], ["Ga", 0.4993, 0.8309, 0.5434], ["Ga", 0.4994, 0.3332, 0.5441], ["Ga", 0.6669, 0.6667, 0.5438], ["Ga", 0.8333, 0.9996, 0.544], ["Ga", 0.6678, 0.1686, 0.5429], ["Ga", 0.8335, 0.5006, 0.5438], ["Ga", 1.0, 0.8327, 0.5439], ["Ga", 0.9978, 0.3334, 0.5434], ["N", 0.0, 0.5, 0.5299], ["N", 0.1667, 0.8333, 0.5299], ["N", 0.0, 0.0, 0.5299], ["N", 0.1667, 0.3333, 0.5299], ["N", 0.3333, 0.6667, 0.5299], ["N", 0.3333, 0.1667, 0.5299], ["N", 0.5, 0.5, 0.5299], ["N", 0.6667, 0.8333, 0.5299], ["N", 0.5, 0.0, 0.5299], ["N", 0.6667, 0.3333, 0.5299], ["N", 0.8333, 0.6667, 0.5299], ["N", 0.8333, 0.1667, 0.5299], ["Ga", 0.0, 0.5, 0.4881], ["Ga", 0.1667, 0.8333, 0.4881], ["Ga", 0.0, 0.0, 0.4881], ["Ga", 0.1667, 0.3333, 0.4881], ["Ga", 0.3333, 0.6667, 0.4881], ["Ga", 0.3333, 0.1667, 0.4881], ["Ga", 0.5, 0.5, 0.4881], ["Ga", 0.6667, 0.8333, 0.4881], ["Ga", 0.5, 0.0, 0.4881], ["Ga", 0.6667, 0.3333, 0.4881], ["Ga", 0.8333, 0.6667, 0.4881], ["Ga", 0.8333, 0.1667, 0.4881], ["N", 0.1667, 0.6667, 0.4744], ["N", 0.3333, 1.0, 0.4744], ["N", 0.1667, 0.1667, 0.4744], ["N", 0.3333, 0.5, 0.4744], ["N", 0.5, 0.8333, 0.4744], ["N", 0.5, 0.3333, 0.4744], ["N", 0.6667, 0.6667, 0.4744], ["N", 0.8333, 1.0, 0.4744], ["N", 0.6667, 0.1667, 0.4744], ["N", 0.8333, 0.5, 0.4744], ["N", 0.0, 0.8333, 0.4744], ["N", 1.0, 0.3333, 0.4744], ["Ga", 0.1667, 0.6667, 0.4326], ["Ga", 0.3333, 1.0, 0.4326], ["Ga", 0.1667, 0.1667, 0.4326], ["Ga", 0.3333, 0.5, 0.4326], ["Ga", 0.5, 0.8333, 0.4326], ["Ga", 0.5, 0.3333, 0.4326], ["Ga", 0.6667, 0.6667, 0.4326], ["Ga", 0.8333, 1.0, 0.4326], ["Ga", 0.6667, 0.1667, 0.4326], ["Ga", 0.8333, 0.5, 0.4326], ["Ga", 0.0, 0.8333, 0.4326], ["Ga", 1.0, 0.3333, 0.4326], ["N", 0.0, 0.5, 0.419], ["N", 0.1667, 0.8333, 0.419], ["N", 0.0, 0.0, 0.419], ["N", 0.1667, 0.3333, 0.419], ["N", 0.3333, 0.6667, 0.419], ["N", 0.3333, 0.1667, 0.419], ["N", 0.5, 0.5, 0.419], ["N", 0.6667, 0.8333, 0.419], ["N", 0.5, 0.0, 0.419], ["N", 0.6667, 0.3333, 0.419], ["N", 0.8333, 0.6667, 0.419], ["N", 0.8333, 0.1667, 0.419], ["Ga", 0.0, 0.5, 0.3772], ["Ga", 0.1667, 0.8333, 0.3772], ["Ga", 0.0, 0.0, 0.3772], ["Ga", 0.1667, 0.3333, 0.3772], ["Ga", 0.3333, 0.6667, 0.3772], ["Ga", 0.3333, 0.1667, 0.3772], ["Ga", 0.5, 0.5, 0.3772], ["Ga", 0.6667, 0.8333, 0.3772], ["Ga", 0.5, 0.0, 0.3772], ["Ga", 0.6667, 0.3333, 0.3772], ["Ga", 0.8333, 0.6667, 0.3772], ["Ga", 0.8333, 0.1667, 0.3772], ["N", 0.1667, 0.6667, 0.3635], ["N", 0.3333, 1.0, 0.3635], ["N", 0.1667, 0.1667, 0.3635], ["N", 0.3333, 0.5, 0.3635], ["N", 0.5, 0.8333, 0.3635], ["N", 0.5, 0.3333, 0.3635], ["N", 0.6667, 0.6667, 0.3635], ["N", 0.8333, 1.0, 0.3635], ["N", 0.6667, 0.1667, 0.3635], ["N", 0.8333, 0.5, 0.3635], ["N", 0.0, 0.8333, 0.3635], ["N", 1.0, 0.3333, 0.3635], ["H", 0.3333, 1.0, 0.3417], ["H", 0.1667, 0.1667, 0.3417], ["H", 0.3333, 0.5, 0.3417], ["H", 0.5, 0.8333, 0.3417], ["H", 0.6667, 0.6667, 0.3417], ["H", 0.6667, 0.1667, 0.3417], ["H", 0.8333, 0.5, 0.3417], ["H", 0.0, 0.8333, 0.3417], ["H", 1.0, 0.3333, 0.3417], ["Ga", 0.0028, 0.5005, 0.001], ["Ga", 0.1682, 0.834, 0.0011], ["Ga", 0.0011, 0.0002, 0.0004], ["Ga", 0.169, 0.3343, 0.0], ["Ga", 0.3368, 0.6683, 0.9992], ["Ga", 0.3345, 0.1672, 0.0015], ["Ga", 0.5039, 0.5049, 0.0002], ["Ga", 0.6676, 0.8324, 0.9971], ["Ga", 0.5031, 0.0002, 0.9993], ["Ga", 0.6707, 0.3338, 0.001], ["Ga", 0.834, 0.6688, 0.9993], ["Ga", 0.834, 0.1661, 0.9996], ["N", 0.1701, 0.6674, 0.0136], ["N", 0.3368, 0.001, 0.0138], ["N", 0.1682, 0.1682, 0.0139], ["N", 0.335, 0.5013, 0.0133], ["N", 0.5016, 0.834, 0.0131], ["N", 0.5031, 0.336, 0.0134], ["N", 0.6681, 0.6687, 0.014], ["N", 0.8338, 0.0, 0.0131], ["N", 0.6683, 0.1661, 0.0136], ["N", 0.8362, 0.5011, 0.0139], ["N", 0.0025, 0.8349, 0.0141], ["N", 0.0015, 0.3324, 0.0135], ["Ga", 0.1676, 0.6668, 0.0553], ["Ga", 0.3342, 0.9999, 0.0554], ["Ga", 0.1664, 0.1668, 0.0555], ["Ga", 0.3337, 0.5004, 0.0551], ["Ga", 0.5007, 0.8334, 0.0547], ["Ga", 0.5008, 0.3343, 0.0553], ["Ga", 0.6671, 0.6676, 0.0551], ["Ga", 0.8327, 0.9994, 0.0548], ["Ga", 0.6668, 0.1662, 0.0553], ["Ga", 0.8338, 0.5007, 0.0553], ["Ga", 0.9999, 0.8333, 0.0554], ["Ga", 1.0, 0.3328, 0.0553], ["N", 0.0, 0.5, 0.0691], ["N", 0.1667, 0.8333, 0.0691], ["N", 0.0, 0.0, 0.0691], ["N", 0.1667, 0.3333, 0.0691], ["N", 0.3333, 0.6667, 0.0691], ["N", 0.3333, 0.1667, 0.0691], ["N", 0.5, 0.5, 0.0691], ["N", 0.6667, 0.8333, 0.0691], ["N", 0.5, 0.0, 0.0691], ["N", 0.6667, 0.3333, 0.0691], ["N", 0.8333, 0.6667, 0.0691], ["N", 0.8333, 0.1667, 0.0691], ["Ga", 0.0, 0.5, 0.1109], ["Ga", 0.1667, 0.8333, 0.1109], ["Ga", 0.0, 0.0, 0.1109], ["Ga", 0.1667, 0.3333, 0.1109], ["Ga", 0.3333, 0.6667, 0.1109], ["Ga", 0.3333, 0.1667, 0.1109], ["Ga", 0.5, 0.5, 0.1109], ["Ga", 0.6667, 0.8333, 0.1109], ["Ga", 0.5, 0.0, 0.1109], ["Ga", 0.6667, 0.3333, 0.1109], ["Ga", 0.8333, 0.6667, 0.1109], ["Ga", 0.8333, 0.1667, 0.1109], ["N", 0.1667, 0.6667, 0.1246], ["N", 0.3333, 1.0, 0.1246], ["N", 0.1667, 0.1667, 0.1246], ["N", 0.3333, 0.5, 0.1246], ["N", 0.5, 0.8333, 0.1246], ["N", 0.5, 0.3333, 0.1246], ["N", 0.6667, 0.6667, 0.1246], ["N", 0.8333, 1.0, 0.1246], ["N", 0.6667, 0.1667, 0.1246], ["N", 0.8333, 0.5, 0.1246], ["N", 0.0, 0.8333, 0.1246], ["N", 1.0, 0.3333, 0.1246], ["Ga", 0.1667, 0.6667, 0.1663], ["Ga", 0.3333, 1.0, 0.1663], ["Ga", 0.1667, 0.1667, 0.1663], ["Ga", 0.3333, 0.5, 0.1663], ["Ga", 0.5, 0.8333, 0.1663], ["Ga", 0.5, 0.3333, 0.1663], ["Ga", 0.6667, 0.6667, 0.1663], ["Ga", 0.8333, 1.0, 0.1663], ["Ga", 0.6667, 0.1667, 0.1663], ["Ga", 0.8333, 0.5, 0.1663], ["Ga", 0.0, 0.8333, 0.1663], ["Ga", 1.0, 0.3333, 0.1663], ["N", 0.0, 0.5, 0.18], ["N", 0.1667, 0.8333, 0.18], ["N", 0.0, 0.0, 0.18], ["N", 0.1667, 0.3333, 0.18], ["N", 0.3333, 0.6667, 0.18], ["N", 0.3333, 0.1667, 0.18], ["N", 0.5, 0.5, 0.18], ["N", 0.6667, 0.8333, 0.18], ["N", 0.5, 0.0, 0.18], ["N", 0.6667, 0.3333, 0.18], ["N", 0.8333, 0.6667, 0.18], ["N", 0.8333, 0.1667, 0.18], ["Ga", 0.0, 0.5, 0.2218], ["Ga", 0.1667, 0.8333, 0.2218], ["Ga", 0.0, 0.0, 0.2218], ["Ga", 0.1667, 0.3333, 0.2218], ["Ga", 0.3333, 0.6667, 0.2218], ["Ga", 0.3333, 0.1667, 0.2218], ["Ga", 0.5, 0.5, 0.2218], ["Ga", 0.6667, 0.8333, 0.2218], ["Ga", 0.5, 0.0, 0.2218], ["Ga", 0.6667, 0.3333, 0.2218], ["Ga", 0.8333, 0.6667, 0.2218], ["Ga", 0.8333, 0.1667, 0.2218], ["N", 0.1667, 0.6667, 0.2354], ["N", 0.3333, 1.0, 0.2354], ["N", 0.1667, 0.1667, 0.2354], ["N", 0.3333, 0.5, 0.2354], ["N", 0.5, 0.8333, 0.2354], ["N", 0.5, 0.3333, 0.2354], ["N", 0.6667, 0.6667, 0.2354], ["N", 0.8333, 1.0, 0.2354], ["N", 0.6667, 0.1667, 0.2354], ["N", 0.8333, 0.5, 0.2354], ["N", 0.0, 0.8333, 0.2354], ["N", 1.0, 0.3333, 0.2354], ["H", 0.3333, 1.0, 0.2572], ["H", 0.1667, 0.1667, 0.2572], ["H", 0.3333, 0.5, 0.2572], ["H", 0.5, 0.8333, 0.2572], ["H", 0.6667, 0.6667, 0.2572], ["H", 0.6667, 0.1667, 0.2572], ["H", 0.8333, 0.5, 0.2572], ["H", 0.0, 0.8333, 0.2572], ["H", 1.0, 0.3333, 0.2572], ["O", 0.506, 0.8208, 0.6879], ["N", 0.6639, 0.8308, 0.9574], ["O", 0.6538, 0.6554, 0.6837], ["O", 0.8756, 0.6156, 0.7407], ["Sc", 0.4199, 0.5927, 0.8651], ["O", 0.1709, 0.1424, 0.6917], ["Sc", 0.2034, 0.0391, 0.8258], ["Sc", 0.4785, 0.6517, 0.6647], ["O", 0.2947, 0.7862, 0.7512], ["O", 0.3379, 0.1685, 0.9619], ["O", 0.7573, 0.9639, 0.8031], ["O", 0.338, 0.148, 0.6395], ["O", 0.9909, 0.2895, 0.8489], ["O", 0.1054, 0.1297, 0.8477], ["Sc", 0.7345, 0.7921, 0.8283], ["O", 0.7445, 0.6075, 0.8472], ["Sc", 0.153, 0.5133, 0.6707], ["Sc", 0.6376, 0.4782, 0.6633], ["O", 0.9636, 0.3533, 0.6916], ["O", 0.5032, 0.5091, 0.6382], ["O", 0.0108, 0.6688, 0.9163], ["O", 0.1901, 0.9452, 0.7877], ["O", 0.5095, 0.3451, 0.6957], ["Sc", 0.0458, 0.4486, 0.873], ["Sc", 0.1719, 0.6679, 0.9359], ["O", 0.2302, 0.5298, 0.8528], ["O", 0.8278, 0.9418, 0.8569], ["Sc", 0.9462, 0.682, 0.8307], ["Sc", 0.7561, 0.4771, 0.8762], ["Sc", 0.4119, 0.2854, 0.7731], ["O", 0.8829, 0.7982, 0.8034], ["O", 0.5536, 0.7507, 0.7566], ["O", 0.79, 0.1537, 0.638], ["Sc", 0.2285, 0.0191, 0.6688], ["O", 0.3096, 0.6275, 0.6395], ["O", 0.855, 0.8467, 0.9134], ["Sc", 0.7477, 0.9369, 0.7622], ["O", 0.1767, 0.8368, 0.9614], ["O", 0.9961, 0.4958, 0.6396], ["Sc", 0.914, 0.1077, 0.8293], ["Sc", 0.3376, 0.4989, 0.9344], ["O", 0.8351, 0.1719, 0.9596], ["N", 0.1766, 0.0042, 0.9106], ["O", 0.0599, 0.2214, 0.7987], ["O", 0.5053, 0.0048, 0.9593], ["O", 0.5865, 0.3318, 0.8585], ["O", 0.6749, 0.3318, 0.961], ["O", 0.3378, 0.2628, 0.8121], ["Sc", 0.002, 0.3273, 0.936], ["O", 0.6482, 0.0149, 0.7374], ["O", 0.3258, 0.8383, 0.9133], ["N", 0.9819, 0.6127, 0.7907], ["O", 0.1567, 0.8358, 0.6409], ["Sc", 0.9901, 0.8037, 0.7699], ["O", 0.3369, 0.6648, 0.959], ["Sc", 0.004, 0.832, 0.9377], ["O", 0.4985, 0.1805, 0.915], ["Sc", 0.1973, 0.3397, 0.8315], ["Sc", 0.783, 0.4733, 0.7715], ["N", 0.5234, 0.6361, 0.826], ["O", 0.2953, 0.3298, 0.7455], ["Sc", 0.9529, 0.5039, 0.7182], ["Sc", 0.3224, 0.3294, 0.703], ["O", 0.7693, 0.3314, 0.7385], ["O", 0.0092, 0.0054, 0.9608], ["O", 0.2583, 0.5002, 0.7886], ["Sc", 0.5406, 0.1947, 0.713], ["O", 0.9492, 0.1383, 0.7415], ["Sc", 0.682, 0.6779, 0.9342], ["O", 0.6735, 0.3492, 0.6374], ["O", 0.109, 0.6391, 0.6911], ["O", 0.502, 0.5061, 0.96], ["N", 0.5909, 0.4667, 0.7837], ["O", 0.1721, 0.3364, 0.96], ["O", 0.4876, 0.6573, 0.909], ["O", 0.3411, 0.0607, 0.857], ["O", 0.1042, 0.9366, 0.7357], ["O", 0.8417, 0.8451, 0.742], ["Sc", 0.2216, 0.892, 0.8804], ["O", 0.348, 0.329, 0.9164], ["Sc", 0.4731, 0.8314, 0.7296], ["Sc", 0.1607, 0.6148, 0.7764], ["O", 0.9556, 0.8189, 0.6874], ["Sc", 0.8302, 0.9988, 0.935], ["Sc", 0.5457, 0.4487, 0.8296], ["O", 0.8269, 0.9878, 0.6877], ["Sc", 0.8205, 0.1926, 0.7216], ["N", 0.8351, 0.6696, 0.9598], ["Sc", 0.1197, 0.3205, 0.7628], ["Sc", 0.6703, 0.991, 0.6695], ["Sc", 0.4712, 0.5912, 0.7842], ["Sc", 0.3389, 0.0065, 0.9381], ["O", 0.3829, 0.3992, 0.86], ["O", 0.8202, 0.5095, 0.6846], ["O", 0.6772, 0.4952, 0.9149], ["Sc", 0.8469, 0.51, 0.9399], ["O", 0.0075, 0.1641, 0.9149], ["O", 0.0644, 0.4622, 0.7481], ["Sc", 0.2838, 0.9661, 0.7472], ["O", 0.6696, 0.0073, 0.9147], ["Sc", 0.9981, 0.0134, 0.7154], ["Sc", 0.5091, 0.8376, 0.9328], ["Sc", 0.6732, 0.1731, 0.9313], ["Sc", 0.816, 0.3244, 0.6607], ["Sc", 0.4042, 0.2348, 0.8797], ["O", 0.0094, 0.4985, 0.9612], ["O", 0.3631, 0.0245, 0.7019], ["Sc", 0.794, 0.6933, 0.7143], ["O", 0.9978, 0.989, 0.6375], ["N", 0.0683, 0.8621, 0.8537], ["Sc", 0.5109, 0.3416, 0.9404], ["O", 0.9398, 0.5327, 0.8581], ["O", 0.6533, 0.836, 0.6389], ["O", 0.1617, 0.4945, 0.9137], ["O", 0.8483, 0.348, 0.9123], ["O", 0.8264, 0.6681, 0.6377], ["Sc", 0.8355, 0.8488, 0.6581], ["Sc", 0.997, 0.9743, 0.8781], ["Sc", 0.1699, 0.1645, 0.9352], ["O", 0.4555, 0.157, 0.7523], ["O", 0.3121, 0.493, 0.6874], ["O", 0.6807, 0.1657, 0.6879], ["Sc", 0.9929, 0.6779, 0.6627]]}, "definitions": "The barrier for holes is the channel's valence edge less the insulator's, and that for electrons is the insulator's conduction edge less the channel's. By our own rule, the glass's valence edge passes over one filled level for every 20 anions, which in oxides usually puts it 0.2 to 0.7 eV under the highest, and with nitrogen can put it further. Its conduction edge passes over up to as many empty levels that are spread over fewer than ten atoms.", "run_times": ["r²SCAN and HSE06 on the channel's crystal (4 atoms): 11 s on 16 vCPUs (Intel Xeon).", "melt, quench and vibrations of the glass with PET-MAD, 6 runs (107 atoms): 2,250 to 2,379 s each on 4 vCPUs (AMD EPYC).", "r²SCAN relaxation of the glass in the DFT code, 6 runs (107 atoms): 133 to 619 s each on 16 vCPUs (AMD EPYC, Intel Xeon).", "levels of the glass in the DFT code, once with HSE06 and twice with dielectric-dependent PBE0, 6 runs (107 atoms): 190 to 621 s each on 16 vCPUs (AMD EPYC, Intel Xeon).", "melt and quench of the insulator on the channel with PET-MAD, 10 runs (291 atoms): 1,000 to 2,315 s each on 16 vCPUs (AMD EPYC, Intel Xeon).", "r²SCAN relaxation of the stack in the DFT code, 10 runs (381 atoms): 334 to 837 s each on 16 vCPUs (AMD EPYC, Intel Xeon)."]}